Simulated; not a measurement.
{"formula": "CaMg3Ir", "space_group": "P2_1/m", "property": "optical response and colour of a metal", "method": {"name": "r²SCAN", "program": "dft", "known_error": "In our tests on 21 metals, its reflectance near 633 nm missed the measured one by 4 percentage points in the median, but by 19 to 28 in copper, TiN and AuAl₂, and in an earlier test by 38 in VN."}, "notes": ["The spectrum is that of independent particles, without local fields or spin–orbit coupling. The free electrons' damping isn't calculated, but taken as 0.1 eV. The transitions between bands are smeared by 0.1 eV, and their lifetimes, which would smooth peaks and dips, are left out.", "A reflectance is a flat surface's at normal incidence, and the colour is that of its mirror reflection in daylight. They and ε are means over polarisations. The film is free-standing and has that mean ε, and the sunlight is AM1.5G. The sphere is far smaller than the wavelength, and a value for a range is a mean over photon energy.", "The lowest plasmon is taken as the first energy at which ε₁ rises through zero with an ε₂ under 2, or under 5 if that zero is sharp. The strongest peak of energy loss can lie far higher. Over 8 eV ε₁ often grazes zero, so the plasmon can be many eV wide, and another zero could have counted. Its energy hasn't been tested against measurement."], "structure": {"cell": {"a": 5.591, "b": 5.975, "c": 7.215, "beta": 109.77}, "sites": [["Ca", "2e", 0.0888, 0.25, 0.3998], ["Mg", "2e", 0.0245, 0.25, 0.8722], ["Mg", "4f", 0.4873, 0.0011, 0.2129], ["Ir", "2e", 0.6491, 0.25, 0.5378]], "relaxed_in": "r²SCAN", "starting_structure": "a calculated one from the Alexandria database"}, "values": {"unscreened_plasma_energy_of_free_electrons_eV": 4.08, "least_unscreened_plasma_energy_over_polarisations_eV": 3.48, "polarisation_of_plasmon_and_onset": "in the direction in which the crystal conducts best", "lowest_plasmon_eV": 9.01, "interband_onset_eV": null, "reflectance_percent": {"450 nm": 59, "550 nm": 62, "633 nm": 66, "650 nm": 66}, "permittivity_at_633_nm": {"ε1": -10, "ε2": 13}, "interband_ε2": {"0.5 eV": 82, "0.75 eV": 53, "1 eV": 40, "1.25 eV": 30, "1.5 eV": 19, "2 eV": 12, "3 eV": 7.8, "5 eV": 3.2}, "plasmonic_quality_−ε1/ε2_at_633_nm": 0.79, "colour_CIELAB": {"L*": 83, "a*": 3, "b*": 3, "C*": 4}, "sunlight_absorbed_by_an_opaque_piece_percent": 32, "daylight_through_a_10_nm_film_percent": 35, "width_of_hyperbolic_range_eV": 0.0, "absorption_of_a_small_sphere_in_water_um2_per_um3": {"400 to 700 nm": 23, "700 to 1350 nm": 4.4}, "mean_interband_ε2_from_800_to_2500_nm": 41}, "ground_state": {"method": "r²SCAN", "program": "dft", "energy_above_hull_meV_per_atom": 98, "magnetic_order": "none"}, "notes_on_the_results": {"notes": ["The free electrons' plasma energy is 4.08 eV (5.0 nearly perpendicular to the ab plane, 3.6 at 3° from a and 3.5 along b). The plasmon is given for light polarised in the direction in which the crystal conducts best. With the transitions between bands, the lowest plasmon lies at 9.01 eV, where that polarisation's ε₁ rises through zero and ε₂, with the free electrons' part, is 1.1.", "For light polarised in the direction in which the crystal conducts best, the ε₂ of the transitions between bands is already over 1 at 0.3 eV, the lowest energy that is looked at, so no onset is given. A clear window, in which it stays under 1 just above the plasmon, is looked for only where the plasmon lies under 5 eV.", "At 633 nm, by axis, ε is −16 + 9.7i perpendicular to the ab plane, −8.8 + 15i along b and −4.8 + 13i along a. Depending on the polarisation, the reflectance runs from 56 to 79%, a contrast of 24 points by the unrounded values.", "The absorption of a small sphere of it in water has no strong, clear peak between 0.5 and 5 eV, but rises to 145 μm² per μm³ by 5 eV. The sphere's plasmon needs ε₁ near −3.5 and a small ε₂."]}, "run_times": {"this_property": ["r²SCAN single point with independent-particle optics (10 atoms, 240 k-points, 120-point k-mesh for the optics, 142 bands, k·p interpolation between the k-points): 1.8 min on 4 vCPUs (Intel Xeon)."]}}